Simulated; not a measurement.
{"formula": "Er2Ti2O7", "space_group": "Fd-3m", "property": "orbital make-up of the electronic states", "method": {"name": "r²SCAN, with Löwdin's projections of the states", "program": "our DFT code", "known_error": "In our tests on 61 crystals, our DFT code and VASP agreed within 0.05 eV on a centre and 1 point on a share nine times in ten, but another choice of orbitals often changes a share by 10 to 60% of itself, and typically moves a centre by 0.1 eV, or by 0.3 for an early metal's d and 0.7 for a metal's p."}, "notes": ["Our DFT code projects the states on free atoms' orbitals, made orthogonal by Löwdin's method, and our own script averages over energy, so counts and shares are approximate.", "A shell's centre is the mean energy of the middle 80% of its filled states, over all its element's atoms, and its marks are the means around their 10% and 90% points. Its count includes its share of the bonds, so a formally empty shell has one too.", "What a shell has below the lowest energy that is counted, as in the 2s bands of N, O and F, is left out, so its count can be short.", "Energies are from the valence-band top, and states are counted down to −12 eV. A shell may have gaps between its marks, so its centre is a mean and needn't be a level. Weight in a distant band can pull a mark far out, and the centre too.", "The shares of the highest filled and the lowest empty state are means over any states that are degenerate with them. Those within 0.3 eV can differ, since a flatter band nearby can outweigh that state.", "The rest of the states lies in shells that aren't named, such as most elements' outer s, or in no orbital, as between the atoms. Most metals' empty p shells aren't projected on, so their neighbours' counts and shares take in part of that weight.", "The d shell of Er is wide enough to take in part of the neighbours' states, so its weight in the filled states can be too high.", "The remaining notes are on the crystal's structure and ground state.", "Er is calculated as trivalent, with its 4f electrons held in the core, so their moment and levels are left out. Its PAW file is pslibrary's, regenerated with an added f projector that was set by agreement with VASP.", "The gap in r²SCAN is usually too narrow, but the 4f levels that are left out, above all Pr's and Tb's, can really lie inside a wide gap, and make the real one narrower still."], "caution": "The crystal's structure or ground state is in some doubt; see the notes after the results.", "structure": {"origin_choice": 2, "cell": {"a": 10.027}, "sites": [["Er", "16c", 0, 0, 0], ["Ti", "16d", 0.5, 0.5, 0.5], ["O", "8a", 0.125, 0.125, 0.125], ["O", "48f", 0.4185, 0.125, 0.125]], "relaxed_in": "r²SCAN", "starting_structure": "a calculated one from the Materials Project"}, "values": {"filled_shells": {"Er 5d": {"electrons_per_atom": 1.1, "centre_eV": -3.05, "lower_mark_eV": -4.3, "upper_mark_eV": -1.2}, "Ti 3d": {"electrons_per_atom": 1.9, "centre_eV": -3.27, "lower_mark_eV": -4.4, "upper_mark_eV": -1.4}, "O 2p": {"electrons_per_atom": 4.9, "centre_eV": -2.3, "lower_mark_eV": -4.1, "upper_mark_eV": -0.6}}, "shares_within_0.3_eV_of_the_valence_band_top_percent": {"O 2p": 96, "Ti 3d": 1, "Er 5d": 1, "the rest": 2}, "shares_within_0.3_eV_of_the_conduction_band_bottom_percent": {"Ti 3d": 87, "O 2p": 9, "Er 5d": 2, "the rest": 3}, "shares_of_the_highest_filled_state_percent": {"O 2p": 97, "Er 5d": 1, "the rest": 1}, "shares_of_the_lowest_empty_state_percent": {"Ti 3d": 95, "O 2p": 2, "Er 5d": 2, "the rest": 1}}, "ground_state": {"method": "r²SCAN", "program": "our DFT code", "energy_above_hull_meV_per_atom": 0, "magnetic_order_without_4f_moments": "none"}, "notes_on_the_results": {"notes": ["The remaining notes are on the crystal's structure and ground state.", "Learned potentials relaxed some other structures of this formula and put them higher, and DFT didn't calculate them, so one may still be lower."]}, "run_times": {"this_property": ["Our DFT code, r²SCAN single point with density of states (22 atoms, 5×5×5 k-mesh, 10×10×10 k-mesh for the density of states): 17 s on 16 vCPUs (AMD EPYC)."]}}